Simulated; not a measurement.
{"formula": "HfTiO4", "space_group": "P2/c", "property": "phonon spectrum", "method": {"name": "harmonic phonons by finite displacements in r²SCAN", "program": "The DFT code for the forces and phonopy 4.13 for the interpolation, with our own scripts for the force constants and sums", "known_error": "In our tests of r²SCAN on insulators without moments, the highest optical frequency at Γ, without any longitudinal shift, was typically 1.3% from the measured one (91 crystals) and the entropy at 298 K 1.2% (62), with nine in ten within about 6 and 4%, but one soft polar mode was 30% too low."}, "notes": ["The force constants are from frozen waves at 10 distinct wavevectors, on a superlattice that is at least 13 Å across.", "The LO–TO splitting is from Born charges and ε∞ found by perturbation theory with r²SCAN.", "The optical frequencies at Γ are without the shift of the longitudinal modes.", "The sums over the modes are given whether or not the crystal survives to each temperature, and leave out anharmonicity and thermal expansion.", "An instability between the calculated wavevectors could be missed, as could a weak one to a uniform strain.", "The Debye temperature is that of a Debye spectrum with the same mean frequency, and can lie far from the usual one, which rests on the sound waves.", "The dispersion's lines are in the reciprocal axes of the conventional cell, and run from Γ up to the wave that doubles the primitive cell. A point with * is interpolated, which is least sure for the lowest branches, and can make a real mode imaginary. At ζ = 0 the longitudinal modes have their shift for that direction.", "Wavevectors q are in the reciprocal axes of the conventional cell.", "The values leave out spin–orbit coupling.", "The remaining notes are on the crystal's structure and ground state.", "In a wide-gap oxide of Ti, V, Nb, Ta, Mo or W, the gap in r²SCAN is typically 0 to 15% below the measured edge of absorption, by our tests."], "structure": {"cell": {"a": 4.884, "b": 5.163, "c": 5.021, "beta": 97}, "sites": [["Hf", "2e", 0, 0.2369, 0.25], ["Ti", "2f", 0.5, 0.6971, 0.25], ["O", "4g", 0.2377, 0.0764, 0.5902], ["O", "4g", 0.2544, 0.4355, 0.9944]], "relaxed_in": "r²SCAN", "starting_structure": "a calculated one from the Alexandria database"}, "values": {"has_imaginary_modes": false, "highest_frequency_cm-1": 861, "optical_frequencies_at_gamma_cm-1": [107, 130, 133, 135, 183, 188, 202, 223, 231, 260, 268, 273, 315, 316, 360, 365, 398, 414, 423, 425, 429, 475, 522, 529, 536, 577, 602, 654, 662, 674, 690, 733, 792], "highest_longitudinal_frequency_at_gamma_cm-1": 830, "frequencies_at_zone_boundary_cm-1": {"q = (0, 1/2, 0)": [69, 92, 109, 109, 134, 136, 164, 201, 211, 229, 255, 260, 272, 292, 320, 325, 332, 352, 368, 379, 401, 412, 483, 491, 497, 500, 520, 557, 578, 584, 678, 679, 687, 703, 778, 794], "q = (1/2, 0, 0)": [79, 79, 118, 127, 156, 157, 183, 189, 204, 224, 242, 243, 261, 274, 304, 326, 352, 354, 375, 388, 398, 413, 434, 478, 494, 497, 536, 582, 596, 612, 612, 635, 669, 748, 778, 861], "q = (1/2, 0, 1/2)": [90, 90, 126, 126, 142, 142, 203, 203, 253, 253, 271, 271, 307, 307, 310, 310, 361, 361, 368, 368, 410, 410, 445, 445, 515, 515, 531, 531, 582, 582, 608, 608, 739, 739, 776, 776], "q = (0, 0, 1/2)": [96, 96, 99, 99, 143, 143, 187, 187, 248, 248, 251, 251, 294, 294, 309, 309, 326, 326, 376, 376, 397, 397, 435, 435, 521, 521, 546, 546, 584, 584, 672, 672, 735, 735, 763, 763], "q = (1/2, 1/2, 0)": [99, 106, 121, 124, 138, 164, 182, 224, 231, 236, 269, 274, 275, 298, 321, 332, 351, 364, 378, 385, 426, 441, 446, 454, 516, 522, 525, 538, 582, 584, 602, 629, 698, 734, 781, 796], "q = (1/2, 1/2, 1/2)": [100, 100, 111, 111, 124, 124, 223, 223, 278, 278, 296, 296, 305, 305, 317, 317, 332, 332, 396, 396, 444, 444, 478, 478, 505, 505, 516, 516, 589, 589, 601, 601, 716, 716, 765, 765], "q = (0, 1/2, 1/2)": [104, 104, 124, 124, 174, 174, 208, 208, 242, 242, 257, 257, 305, 305, 313, 313, 359, 359, 378, 378, 428, 428, 468, 468, 490, 490, 538, 538, 543, 543, 639, 639, 714, 714, 797, 797]}, "dispersion_cm-1": {"(ζ, 0, 0)": {"ζ = 0": [0, 0, 0, 107, 130, 135, 151, 183, 188, 221, 231, 257, 260, 268, 273, 316, 360, 365, 398, 398, 414, 423, 425, 429, 475, 522, 529, 566, 577, 654, 662, 674, 690, 733, 792, 832], "ζ = 1/4*": [48, 52, 112, 121, 131, 151, 168, 181, 184, 234, 238, 242, 252, 268, 302, 322, 343, 365, 389, 394, 404, 416, 427, 450, 488, 518, 528, 579, 583, 629, 648, 649, 674, 761, 766, 849], "ζ = 1/2": [79, 79, 118, 127, 156, 157, 183, 189, 204, 224, 242, 243, 261, 274, 304, 326, 352, 354, 375, 388, 398, 413, 434, 478, 494, 497, 536, 582, 596, 612, 612, 635, 669, 748, 778, 861]}, "(0, ζ, 0)": {"ζ = 0": [0, 0, 0, 107, 130, 133, 135, 188, 194, 202, 223, 231, 260, 268, 286, 315, 337, 360, 365, 398, 414, 423, 429, 475, 522, 529, 536, 538, 602, 636, 662, 674, 690, 709, 782, 792], "ζ = 1/4*": [40, 55, 90, 111, 129, 133, 150, 196, 202, 224, 232, 249, 266, 290, 296, 317, 330, 356, 363, 396, 410, 415, 434, 484, 514, 521, 529, 552, 593, 603, 676, 676, 685, 708, 780, 794], "ζ = 1/2": [69, 92, 109, 109, 134, 136, 164, 201, 211, 229, 255, 260, 272, 292, 320, 325, 332, 352, 368, 379, 401, 412, 483, 491, 497, 500, 520, 557, 578, 584, 678, 679, 687, 703, 778, 794]}, "(0, 0, ζ)": {"ζ = 0": [0, 0, 0, 107, 130, 135, 162, 183, 188, 207, 223, 231, 260, 268, 273, 316, 337, 360, 371, 398, 414, 423, 425, 475, 522, 523, 529, 577, 585, 654, 662, 674, 690, 733, 749, 792], "ζ = 1/4*": [53, 54, 112, 116, 127, 138, 178, 178, 204, 218, 237, 250, 260, 287, 305, 306, 323, 362, 382, 383, 400, 413, 414, 464, 521, 525, 534, 566, 582, 612, 664, 683, 714, 742, 744, 783], "ζ = 1/2": [96, 96, 99, 99, 143, 143, 187, 187, 248, 248, 251, 251, 294, 294, 309, 309, 326, 326, 376, 376, 397, 397, 435, 435, 521, 521, 546, 546, 584, 584, 672, 672, 735, 735, 763, 763]}}, "density_of_states": {"bin_width_cm-1": 50, "percent_of_modes": [0, 4, 11, 5, 8, 10, 10, 9, 7, 5, 8, 6, 5, 3, 4, 5, 1, 0]}, "mean_frequency_cm-1": 390, "mean_frequency_by_element_cm-1": {"Hf": 147, "Ti": 337, "O": 464}, "debye_temperature_of_the_mean_frequency_K": 748, "widest_gap_cm-1": 0, "zero_point_energy_meV_per_atom": 72.5, "vibrational_free_energy_meV_per_atom": {"50 K": 72, "100 K": 71, "200 K": 64, "298 K": 49, "600 K": -29, "1000 K": -188}, "vibrational_entropy_J_per_K_mol_atoms": {"50 K": 0.9, "100 K": 3.7, "200 K": 10.7, "298 K": 17.2, "600 K": 31.9, "1000 K": 43.9}, "isochoric_heat_capacity_J_per_K_mol_atoms": {"50 K": 2.2, "100 K": 6.6, "200 K": 14.0, "298 K": 18.3, "600 K": 22.9, "1000 K": 24.1}, "isochoric_specific_heat_at_298_K_J_per_g_K": 0.379, "mean_on_site_force_constant_N_per_m": {"Hf": 304, "Ti": 391, "O": 233}, "rms_displacement_along_one_axis_at_298_K_Å": {"Hf": 0.058, "Ti": 0.059, "O": 0.072}, "rms_displacement_along_one_axis_at_0_K_Å": {"Hf": 0.028, "Ti": 0.037, "O": 0.053}, "rms_displacement_by_axis_at_298_K_Å": {"Hf": {"a": 0.058, "b": 0.058, "c": 0.058}, "Ti": {"a": 0.058, "b": 0.061, "c": 0.057}, "O": {"a": 0.071, "b": 0.072, "c": 0.073}}}, "ground_state": {"method": "r²SCAN", "program": "dft", "energy_above_hull_meV_per_atom": 17, "magnetic_order": "none"}, "notes_on_the_results": {"notes": ["The zone's boundary is listed only where a wave doubles the cell. The softest mode there has 78% of its kinetic energy on Hf and 14% on Ti. Hf moves furthest.", "The spectrum has no gap wider than 6 cm⁻¹."]}, "run_times": {"this_property": ["r²SCAN single point, 21 runs (12 atoms, 128 k-points): 16 to 27 s each on 4 vCPUs (AMD EPYC), summing to 8.1 min.", "r²SCAN single point, 102 runs: from 15 s (24 atoms, 64 k-points) to 54 s (48 atoms, 32 k-points) on 16 vCPUs (AMD EPYC), summing to 49 min.", "r²SCAN DFPT permittivity and Born charges with their ground state (12 atoms, 90 k-points, further k-points of its own for the field's response): 8 s on 16 vCPUs (AMD EPYC).", "phonopy, phonon spectrum and thermal properties from given force constants (12 atoms): 12 s on 4 vCPUs (Intel Xeon).", "phonopy, phonon density of states from given force constants (12 atoms): 6 s on 4 vCPUs (Intel Xeon).", "phonopy, phonon dispersion from given force constants (12 atoms): 2 s on 4 vCPUs (Intel Xeon).", "Together these used 14 vCPU-hours."]}}